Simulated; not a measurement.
{"formula": "Tl2Hg3Se4", "space_group": "C2/c", "property": "relaxed structure and ground state", "method": {"name": "r²SCAN-L", "program": "VASP 6.6.1", "in_general": "The crystal is relaxed with density functional theory in VASP, a plane-wave PAW code, using r²SCAN-L, a meta-GGA functional that takes the density's Laplacian in place of the orbitals' kinetic energy, with spin. DFT starts from a learned potential's guess (PET-MAD or PET-OMat) where that lies near the starting structure, and from the starting structure too where the guess goes far. A few collinear magnetic orders are tried wherever a moment survives, and the relaxation keeps the starting symmetry unless such an order lowers it. All this is at 0 K, for perfectly ordered crystals, without zero-point energy, spin–orbit coupling, a Hubbard U or long-range dispersion forces. VASP gives the energies, forces and stresses, and our own optimiser moves the atoms and the cell, with the stress corrected for the finite cutoff. With moments it converges badly in VASP at these settings. In our tests on 16 small magnets a tenth of its runs failed, and only four crystals had a result after four or more hours on 16 CPUs. Four elements that it doesn't take here converged in it to energies that seem too low by over 0.1 eV per atom, and a compound could do the same.", "caveats": ["Spin–orbit coupling, which is left out, may narrow this gap. In our tests on 202 insulators with thallium, pooled over methods from PBE and r²SCAN to hybrids and G₀W₀, it took 0.15 eV off the gap in the median, and up to 1.0.", "In our tests this functional took one or more elements, which it isn't run on, to energies that seem too low by over 0.1 eV per atom. A compound could do the same."]}, "values": {"volume_Å3_per_atom": 29.81, "density_g_per_cm3": 8.21, "formation_energy_eV_per_atom": -0.318, "band_gap_eV": 1.3, "least_direct_gap_eV": 1.39, "magnetic_order": "none"}, "structure": {"cell": {"a": 12.337, "b": 7.014, "c": 13.729, "beta": 115.39}, "sites": [["Tl", "8f", 0.1739, 0.0831, 0.0534], ["Hg", "4e", 0, 0.1295, 0.25], ["Hg", "8f", 0.0566, 0.3856, 0.6527], ["Se", "8f", 0.093, 0.3521, 0.4296], ["Se", "8f", 0.1805, 0.1088, 0.7581]], "relaxed_in": "r²SCAN-L", "starting_structure": "a measured one from the Crystallography Open Database", "before_relaxation": {"space_group": "C2/c", "cell": {"a": 11.977, "b": 6.926, "c": 13.203, "beta": 116.36}, "sites": [["Tl", "8f", 0.1648, 0.0865, 0.0456], ["Hg", "4e", 0, 0.1338, 0.25], ["Hg", "8f", 0.0625, 0.3835, 0.6529], ["Se", "8f", 0.0972, 0.3621, 0.4309], ["Se", "8f", 0.1828, 0.1018, 0.7631]]}}, "measured": ["Measured at an unlisted temperature: a = 11.977 Å, b = 6.926 Å, c = 13.203 Å and β = 116.36° (Johnsen et al., Chemistry of Materials, 2011; COD 4000818). The relaxed volume is 9.4% larger. In the measured cell, the relaxed fractional coordinates put every atom within 0.12 Å of its measured place."], "notes_on_the_results": {"notes": ["Relaxed Tl₂Hg₃Se₄: space group C2/c, 18 atoms in the primitive cell, 29.81 Å³ per atom, 8.21 g/cm³", "Neighbours: Tl has 4 Se at 3.08 to 3.43 Å and 1 Tl at 3.68 Å [TlSe₄, all to one side, with angles of 69 to 158°; 1 more Se at 3.89 Å]. Hg1 has 4 Se (2 at 2.72 and 2 at 2.75 Å) [HgSe₄ tetrahedron, angles 105 to 114°]. Hg2 has 4 Se (2 at 2.51, 1 at 3.29 and 1 at 3.33 Å, the nearest two 168° apart) [HgSe₄, with angles of 83 to 168°]. Se1 has 3 Hg (1 at 2.51, 1 at 2.72 and 1 at 3.29 Å, the nearest two 94° apart) and 2 Tl at 3.22 and 3.43 Å. Se2 has 3 Hg (1 at 2.51, 1 at 2.75 and 1 at 3.33 Å, the nearest two 99° apart) and 2 Tl at 3.08 and 3.26 Å. The shortest Hg–Hg distance is 3.50 Å and Tl–Hg 3.70 Å.", "Formation energy: −0.318 eV per atom, from hcp Tl (space group P6_3/mmc), fcc Hg (space group Fm-3m, not its usual form) and trigonal Se (space group P3_121).", "Magnetism: no moments survive from a start with parallel spins.", "Band gap (r²SCAN-L): 1.30 eV, indirect, from a point near k = (0.57, 0.46, −0.13) to Γ. The least direct gap is 1.39 eV, at Γ. Spin–orbit coupling, which is left out, may narrow this gap. In our tests on 202 insulators with thallium, pooled over methods from PBE and r²SCAN to hybrids and G₀W₀, it took 0.15 eV off the gap in the median, and up to 1.0. Here k is in the reciprocal axes of the conventional cell."]}, "run_times": {"this_calculation": ["VASP, r²SCAN-L single point (18 atoms, 15 k-points, spin-polarised, light settings): 6.2 min on 16 vCPUs (AMD EPYC).", "The learned potential PET-OMat, finite-difference Hessian to precondition DFT's relaxation, 2 runs (18 atoms): 9 to 13 s each on 4 vCPUs.", "VASP, r²SCAN-L relaxation (18 atoms, 15 k-points, 4 steps): 17 min on 16 vCPUs (Intel Xeon).", "VASP, r²SCAN-L relaxation (18 atoms, 50 k-points, 3 steps): 23 min on 32 vCPUs (AMD EPYC).", "VASP, r²SCAN-L single point with band energies (18 atoms, 25 k-points, bands at 83 k-points): 21 min on 16 vCPUs (AMD EPYC).", "Together these used 24 vCPU-hours."]}}